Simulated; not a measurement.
{"formula": "Rh2Al5", "space_group": "P6_3/mmc", "property": "surface energy and work function", "of": {"face": "(1 0 -1 0)", "termination": "half a plane of Al, with Al at 0.39 Å beneath it as cut"}, "method": {"name": "r²SCAN on a slab", "program": "dft", "known_error": "In our r²SCAN tests, work functions were 0.2 eV too low on average and up to 0.7 (37 faces of 16 crystals), and five elements' mean surface energies within 21% of measurement; compounds' are untested."}, "notes": ["The surface stress is rough: in our test on one face of a metal, it went from 0.8 to 1.9 N/m with the mesh and the thickness.", "The cut leaves half of one plane on each side, and a face that ends in a whole plane can have very different values.", "The cut breaks 29.1 Al–Al (2.67 to 2.81 Å), 25.8 Rh–Al (2.64 to 2.76 Å) and 6.5 Rh–Rh (3.07 Å) bonds per nm², for the two new faces together.", "The slab is bare and stoichiometric. A learned potential (PET-OMat) chose its cut and starting positions, from which r²SCAN relaxed it. A reconstruction may have been missed, and no other thickness was tried."], "values": {"surface_energy_J_per_m2": 1.61, "work_function_eV": 4.41, "tensile_surface_stress_averaged_over_directions_N_per_m": 2.3, "outer_atoms_move_out_from_slab_middle_A": {"Al": -0.06}}, "structure": {"cell": {"a": 7.898, "c": 7.837}, "sites": [["Rh", "2c", "1/3", "2/3", 0.25], ["Rh", "6h", 0.8702, 0.7404, 0.25], ["Al", "2a", 0, 0, 0], ["Al", "6h", 0.5282, 0.0564, 0.25], ["Al", "12k", 0.192, 0.384, 0.0596]], "relaxed_in": "r²SCAN", "starting_structure": "a calculated one from the Materials Project", "slab": {"atoms": 56, "thickness_A": 13.7, "surface_cell": {"a": 7.84, "b": 7.9, "gamma": 90.0}}}, "ground_state": {"method": "r²SCAN", "program": "dft", "energy_above_hull_meV_per_atom": 0, "magnetic_order": "none"}, "notes_on_the_results": {"notes": ["Another cut of this face gives 1.63 J/m², as the mean of its two sides."]}, "run_times": {"this_property": ["The learned potential PET-OMat, first guess at the structure, which DFT may not use (28 atoms): 10 s on 4 vCPUs (AMD EPYC).", "The learned potential PET-OMat, screening and relaxations of candidate slabs, 4 runs: from 93 s (at most 112 atoms, 1 face) to 4.8 min (at most 112 atoms, 9 faces) on 16 vCPUs, summing to 12 min.", "r²SCAN relaxation in a fixed cell, 6 runs (cell with vacuum): from 3.4 min (56 atoms, 25 k-points, 4 steps) to 39 min (112 atoms, 12 k-points, 8 steps) on 16 vCPUs (AMD EPYC), summing to 82 min.", "r²SCAN single point, 11 runs: from 7 s (28 atoms, 441 k-points) to 3.6 min (56 atoms, 260 k-points) on 16 vCPUs, summing to 21 min.", "Together these used 31 vCPU-hours.", "These runs were for 6 cuts of its faces together."]}}